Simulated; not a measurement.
{"formula": "BaC2", "space_group": "I4/mmm", "property": "relaxed structure and ground state", "method": {"name": "PBE", "program": "VASP 6.6.1", "in_general": "The crystal is relaxed with density functional theory in VASP, a plane-wave PAW code, using PBE, a GGA functional, with spin. DFT starts from a learned potential's guess (PET-MAD or PET-OMat) where that lies near the starting structure, and from the starting structure too where the guess goes far. A few collinear magnetic orders are tried wherever a moment survives, and the relaxation keeps the starting symmetry unless such an order lowers it. All this is at 0 K, for perfectly ordered crystals, without zero-point energy, spin–orbit coupling, a Hubbard U or long-range dispersion forces. VASP gives the energies, forces and stresses, and our own optimiser moves the atoms and the cell, with the stress corrected for the finite cutoff."}, "values": {"volume_Å3_per_atom": 23.27, "density_g_per_cm3": 3.84, "formation_energy_eV_per_atom": 0.072, "band_gap_eV": 1.62, "least_direct_gap_eV": 2.32, "magnetic_order": "none"}, "structure": {"cell": {"a": 4.392, "c": 7.236}, "sites": [["Ba", "2a", 0, 0, 0], ["C", "4e", 0, 0, 0.4127]], "relaxed_in": "PBE", "starting_structure": "a calculated one from the Materials Project", "before_relaxation": {"space_group": "I4/mmm", "cell": {"a": 4.407, "c": 7.269}, "sites": [["Ba", "2a", 0, 0, 0], ["C", "4e", 0, 0, 0.413]]}}, "notes_on_the_results": {"notes": ["Relaxed BaC₂: space group I4/mmm, 3 atoms in the primitive cell, 23.27 Å³ per atom, 3.84 g/cm³", "Neighbours: Ba has 10 C (2 at 2.99 and 8 at 3.17 Å). C has 1 C at 1.26 Å and 5 Ba (1 at 2.99 and 4 at 3.17 Å).", "Formation energy: 0.072 eV per atom, from bcc Ba (space group Im-3m) and graphite (space group P6_3/mmc).", "Magnetism: no moments survive from a start with parallel spins.", "Band gap (PBE): 1.62 eV, indirect, from a point near k = (0.35, 0, 0.57) to the zone-boundary point k = (0.5, 0.5, 0). The least direct gap is 2.32 eV, at a point near k = (0.5, 0.5, 0.08). Here k is in the reciprocal axes of the conventional cell."]}, "run_times": {"this_calculation": ["VASP, PBE single point, 2 runs (3 atoms): 11 s (75 k-points, spin-polarised, light settings) and 11 s (7×7×7 k-mesh) on 16 vCPUs (AMD EPYC).", "The learned potential PET-OMat, finite-difference Hessian to precondition DFT's relaxation (3 atoms): 9 s on 4 vCPUs (Intel Xeon).", "VASP, PBE relaxation (3 atoms, 75 k-points, 3 steps): 16 s on 16 vCPUs (AMD EPYC).", "VASP, PBE single point with band energies (3 atoms, 128 k-points, bands at 136 k-points): 20 s on 16 vCPUs (AMD EPYC).", "Together these used 16 vCPU-minutes."]}}